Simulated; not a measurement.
{"formula": "Y2Se3", "space_group": "Fddd", "property": "band gap", "method": {"name": "HSE06, without phonons or spin–orbit coupling, but for the values that name the coupling", "program": "dft", "known_error": "In our tests on 150 semiconductors to which it gave 1 to 4 eV, HSE06 missed the measured gap by 0.3 eV on average, and was up to about 1 eV too narrow in ionic ones."}, "notes": ["The change that spin–orbit coupling makes to the gap is from HSE06 made self-consistent with it.", "In our tests on 16 gaps under 4 eV, HSE06 with the coupling was 0.2 eV narrower than measured on average, and it can be 1 eV narrower in an ionic crystal.", "Coordinates of k are in the reciprocal axes of the conventional cell."], "structure": {"origin_choice": 2, "cell": {"a": 8.176, "b": 11.46, "c": 24.404}, "sites": [["Y", "16g", 0.125, 0.125, 0.0409], ["Y", "16g", 0.125, 0.125, 0.3779], ["Se", "16e", 0.368, 0.125, 0.125], ["Se", "32h", 0.1178, 0.3729, 0.2063]], "relaxed_in": "r²SCAN+rVV10", "starting_structure": "a calculated one from the Materials Project"}, "values": {"band_gap_eV": 2.07, "gap_type": "indirect", "valence_top_at": "Γ", "conduction_bottom_at": "zone-boundary point k = (0, 1, 0)", "least_direct_gap_eV": 2.11, "least_direct_gap_at": "Γ", "band_gap_with_spin_orbit_eV": 1.93, "least_direct_gap_with_spin_orbit_eV": 1.96}, "ground_state": {"method": "r²SCAN+rVV10", "program": "dft", "energy_above_hull_meV_per_atom": 0, "band_gap_eV": 1.64, "magnetic_order": "none"}, "run_times": {"this_property": ["HSE06 single point with band energies (20 atoms, 25 k-points, bands at 1 k-point): 35 s on 32 vCPUs (AMD EPYC).", "HSE06 single point with band energies (20 atoms, 9 k-points, bands at 1 k-point): 27 s on 16 vCPUs (AMD EPYC).", "r²SCAN+SOC single point with band energies (20 atoms, 15 k-points, with a search for the band edges over many further k-points): 37 s on 16 vCPUs (AMD EPYC).", "HSE06+SOC single point with band energies (20 atoms, 9 k-points, bands at 1 k-point): 2.4 min on 32 vCPUs (AMD EPYC).", "r²SCAN single point (20 atoms, 25 k-points): 19 s on 4 vCPUs (AMD EPYC).", "r²SCAN single point (20 atoms, 96 k-points): 13 s on 16 vCPUs (AMD EPYC).", "r²SCAN single point with band energies (20 atoms, 25 k-points, bands at 33 k-points): 14 s on 16 vCPUs (AMD EPYC).", "r²SCAN single point with band energies (20 atoms, 25 k-points, bands at 8 k-points): 22 s on 4 vCPUs (AMD EPYC).", "Together these used 2.0 vCPU-hours."]}}